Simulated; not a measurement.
{"formula": "C7H16B9N", "space_group": "Cc", "property": "refractive index and optical absorption", "method": {"name": "r²SCAN+rVV10 by independent particles, moved to HSE06's gap, without excitons, local fields, phonons or spin–orbit coupling", "program": "dft", "known_error": "In our tests on three crystals of molecules or rare-gas atoms the refractive index was 6 to 9% too high, partly because their relaxed cells are denser than the measured ones."}, "notes": ["The onsets rest on HSE06's gap, which is too narrow in such crystals, and leave out excitons, which lower a real edge and so take back much of that error, or reverse it. In our two tests, that gap lay 0.3 and 0.4 eV above the measured edge of absorption.", "The remaining notes are on the crystal's structure and ground state.", "In a crystal of molecules, the gap in r²SCAN+rVV10 was typically 35 to 45% narrower than by G₀W₀ in our tests."], "values": {"refractive_index_at_long_wavelengths": 1.85, "electronic_permittivity": 3.41, "refractive_index_at_589_nm": 1.9, "refractive_index_at_589_nm_by_polarisation": {"at 36° from c": 1.76, "at 27° from a": 1.89, "along b": 2.05}, "birefringence_at_long_wavelengths": 0.23, "birefringence_at_589_nm": 0.289, "abbe_number": 19, "onset_of_direct_absorption_at_1_per_μm_eV": 3.47, "onset_above_band_gap_eV": 0.01, "onset_of_direct_absorption_at_10_per_μm_eV": 3.51, "direct_absorption_at_589_nm_per_μm": 0, "efficiency_of_an_ideal_solar_cell_0.5_μm_thick_by_direct_absorption_percent": 1.0}, "structure": {"cell": {"a": 7.352, "b": 18.567, "c": 8.427, "beta": 99.06}, "sites": [["C", "4a", 0, 0.0215, 0], ["C", "4a", 0.0014, 0.2499, 0.9574], ["C", "4a", 0.009, 0.171, 0.9676], ["C", "4a", 0.1072, 0.2857, 0.8323], ["C", "4a", 0.1395, 0.0544, 0.9316], ["C", "4a", 0.1441, 0.1284, 0.9157], ["C", "4a", 0.3674, 0.4356, 0.5488], ["H", "4a", 0.0068, 0.274, 0.2516], ["H", "4a", -0.0053, 0.0362, 0.5153], ["H", "4a", 0.0312, 0.4835, 0.8878], ["H", "4a", 0.0307, 0.3726, 0.614], ["H", "4a", 0.1765, 0.2484, 0.7633], ["H", "4a", 0.1835, 0.0916, 0.2882], ["H", "4a", 0.1802, 0.2312, 0.5092], ["H", "4a", 0.2341, 0.4099, 0.1941], ["H", "4a", 0.2468, 0.0219, 0.8929], ["H", "4a", 0.255, 0.1535, 0.8659], ["H", "4a", 0.253, 0.4553, 0.6028], ["H", "4a", 0.2726, 0.3339, 0.5659], ["H", "4a", 0.2824, 0.1912, 0.3091], ["H", "4a", 0.3363, 0.2545, 0.0818], ["H", "4a", 0.3175, 0.0824, 0.6351], ["H", "4a", 0.3657, 0.3773, 0.8671], ["B", "4a", 0.019, 0.3581, 0.7505], ["B", "4a", 0.0138, 0.3026, 0.1264], ["B", "4a", 0.0289, 0.4199, 0.908], ["B", "4a", 0.1441, 0.3776, 0.0871], ["B", "4a", 0.2088, 0.291, 0.0299], ["B", "4a", 0.2177, 0.3635, 0.8986], ["B", "4a", 0.3173, 0.125, 0.3418], ["B", "4a", 0.3144, 0.2036, 0.4728], ["B", "4a", 0.3967, 0.1186, 0.5514], ["N", "4a", 0.3755, 0.3637, 0.5307]], "relaxed_in": "r²SCAN+rVV10", "starting_structure": "a measured one from the Crystallography Open Database"}, "ground_state": {"method": "r²SCAN+rVV10", "program": "dft", "energy_above_hull_meV_per_atom": 208, "magnetic_order": "none"}, "notes_on_the_results": {"notes": ["Every transition is moved up by 0.73 eV, which makes the least direct gap 3.45 eV, as in HSE06. That is also its band gap.", "The transition across r²SCAN+rVV10's least direct gap, at Γ, is weak: its Kane energy 2|p|²/m is 0.02 eV, as a mean over polarisations. The first transition at that point whose mean Kane energy is 1 eV or more lies 1.63 eV higher. But absorption is strong just above that gap, so the transition across the least direct gap doesn't describe the edge.", "Some polarisation reaches 1 per μm at 3.46 eV, and at 3.56 eV all of them do, a spread of 0.10 eV. The first polarisation lies along b and the last perpendicular to the bc plane, 90° apart.", "Up to 10 eV, the mean ε₂, smoothed by 0.1 eV, has 5 peaks, of which the lowest in energy and the most prominent are 1.8 at 3.6 eV, 1.8 at 4.5 eV, 2.4 at 5.0 eV and 3.1 at 6.1 eV.", "The remaining notes are on the crystal's structure and ground state.", "Its volume ends 6% smaller than in the measured structure from which it began. The calculation leaves out thermal and zero-point expansion."]}, "run_times": {"this_property": ["HSE06 single point with band energies (66 atoms, 20 k-points, bands at 3 k-points): 23 s on 32 vCPUs (AMD EPYC).", "r²SCAN+rVV10 single point with independent-particle optics (66 atoms, 36 k-points, 223 bands, k·p interpolation between the k-points): 66 s on 16 vCPUs (Intel Xeon).", "r²SCAN+rVV10 single point with independent-particle optics (66 atoms, 36 k-points, 1 k-point for the optics, 89 empty bands): 34 s on 16 vCPUs (AMD EPYC).", "Together these used 39 vCPU-minutes."]}}